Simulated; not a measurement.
{"formula": "KAl3Si3O10(OH)2", "space_group": "Cc", "property": "refractive index and optical absorption", "method": {"name": "r²SCAN by independent particles, moved to HSE06's gap, without excitons, local fields, phonons or spin–orbit coupling", "program": "dft", "known_error": "In our tests on 54 crystals with direct gaps over 1.2 eV, it missed the refractive index measured below the gap by 3% on average, while Abbe numbers were about a quarter too high, and absorption near the edge was often only half the measured."}, "notes": ["The onsets share the error of HSE06's gap. In our tests on 19 crystals other than halides to which it gave over 6 eV, HSE06 missed the measured gap, mostly an edge of absorption, by 0.65 eV on average, and was usually too narrow.", "The remaining notes are on the crystal's structure and ground state.", "The gap in r²SCAN is typically 20 to 30% too narrow, by our tests."], "values": {"refractive_index_at_long_wavelengths": 1.56, "electronic_permittivity": 2.45, "refractive_index_at_589_nm": 1.57, "birefringence_at_long_wavelengths": 0.009, "birefringence_at_589_nm": 0.01, "abbe_number": 85, "onset_of_direct_absorption_at_1_per_μm_eV": 7.14, "onset_above_band_gap_eV": 0.44, "onset_of_direct_absorption_at_10_per_μm_eV": 8.71, "direct_absorption_at_589_nm_per_μm": 0, "efficiency_of_an_ideal_solar_cell_0.5_μm_thick_by_direct_absorption_percent": 0.0}, "measured": ["Measured on KAl3Si3O10(OH)2 (muscovite, C2/c): refractive index 1.582 (at 589 nm, single value for birefringent mineral).", "Measured on KAl2(AlSi3)O10(OH)2 (muscovite, C2/c): refractive index 1.58 (at 589 nm, 298 K, approximate mean).", "Measured on KAl2(AlSi3O10)(OH)2 (muscovite, C2/c): refractive index 1.598 (at 612.5 nm, slow ray, 48.68 um thick sheet).", "Measured on KAl3Si3O10(OH)2 (muscovite, C2/c): size of the birefringence 0.038 (single crystal, at 589 nm, maximum birefringence).", "Measured on KAl3Si3O10(OH)2 (muscovite, C2/c): size of the birefringence 0.036 (at 589 nm)."], "structure": {"cell": {"a": 5.175, "b": 8.994, "c": 20.257, "beta": 96.06}, "sites": [["K", "4a", 0.0009, 0.096, -0.0022], ["Al", "4a", 0.033, 0.4238, 0.1099], ["Al", "4a", 0.2483, 0.4164, 0.7411], ["Al", "4a", 0.2502, 0.0806, 0.7409], ["H", "4a", 0.1026, 0.1335, 0.1653], ["H", "4a", 0.3617, 0.3442, 0.291], ["Si", "4a", 0.0471, 0.2479, 0.608], ["Si", "4a", 0.4446, 0.2585, 0.8774], ["Si", "4a", 0.4582, 0.071, 0.3776], ["O", "4a", 0.0353, 0.4461, 0.1956], ["O", "4a", 0.0395, 0.0613, 0.1948], ["O", "4a", 0.113, 0.4069, 0.5766], ["O", "4a", 0.1229, 0.2489, 0.6898], ["O", "4a", 0.2193, 0.1231, 0.5757], ["O", "4a", 0.2278, 0.1725, 0.4024], ["O", "4a", 0.2293, 0.3563, 0.9114], ["O", "4a", 0.239, 0.281, 0.0913], ["O", "4a", 0.3835, 0.2519, 0.798], ["O", "4a", 0.4387, 0.0934, 0.9102], ["O", "4a", 0.4549, 0.0623, 0.2987], ["O", "4a", 0.4571, 0.4366, 0.2934]], "relaxed_in": "r²SCAN", "starting_structure": "a calculated one from the Materials Project"}, "ground_state": {"method": "r²SCAN", "program": "dft", "energy_above_hull_meV_per_atom": 8, "magnetic_order": "none"}, "notes_on_the_results": {"notes": ["Every transition is moved up by 1.12 eV, which makes the least direct gap 6.74 eV, as in HSE06. The band gap in HSE06 is 6.70 eV, and without phonons nothing is absorbed between the two.", "The transition across r²SCAN's least direct gap, at Γ, is weak: its Kane energy 2|p|²/m is 0.22 eV, as a mean over polarisations. That is summed over the 2 transitions within about 0.03 eV of the lowest. The first transition at that point whose mean Kane energy is 1 eV or more lies 0.91 eV higher.", "Direct absorption that is under 1 per μm, but can still matter in a thick piece, begins at the least direct gap of 6.74 eV.", "Some polarisation reaches 1 per μm at 7.08 eV, and at 7.42 eV all of them do, a spread of 0.34 eV. The first polarisation lies at 29° from c and the last at 41° from a, 72° apart.", "Up to 14 eV, the mean ε₂, smoothed by 0.1 eV, has a peak of 2.8 at 12.5 eV."]}, "run_times": {"this_property": ["HSE06 single point with band energies (42 atoms, 15 k-points, bands at 5 k-points): 26 s on 16 vCPUs (AMD EPYC 9R45).", "r²SCAN single point with independent-particle optics (42 atoms, 40 k-points, 20-point k-mesh for the optics, 220 bands, k·p interpolation between the k-points): 30 s on 16 vCPUs (AMD EPYC).", "r²SCAN single point with independent-particle optics (42 atoms, 40 k-points, 1 k-point for the optics, 78 empty bands): 26 s on 16 vCPUs (Intel Xeon).", "Together these used 22 vCPU-minutes."]}}